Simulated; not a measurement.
{"series": "on amorphous SiO₂ with 4.1 OH per nm²: first a precursor of Ti binds at O–H and loses OMe as MeOH; and in this step the grafted group loses OMe as MeOH to another O–H", "what_changes": "the rest of the precursor", "about": "These values are gathered from the members' own records, and the series may have further members that aren't given here. A pair of members is compared in the methods that have both. The methods disagree on it if two put it in opposite orders, each by more than any stated margin, and it's otherwise too close to tell if one is within that margin. Signs are counted likewise. A percentage is null where the mean size is within the margin. Agreement between methods doesn't show that they're right.", "quantities": [{"quantity": "the barrier from the lowest earlier minimum on the surface to the saddle, in eV", "methods_and_checks": ["Plane-wave PAW DFT on slabs in VASP 6.6.1, with no zero-point terms. A learned potential proposed the structures, r²SCAN+rVV10 converged them, and any other method is a single point on those. This sort of step missed our check against measurements. Against 4 measured apparent activation energies, of silanes with silica's OH and of water with Al–CH₃, with zero-point terms added, r²SCAN+rVV10 was off by 0.27 eV on average (31% of their mean size), and too low in 2. On the same structures the error was 0.26 eV (30%) in HSE06-D3(BJ), 0.28 eV (33%) in rev-vdW-DF2, 0.48 eV (56%) in RPBE. Of 5 differences over 0.3 eV between those cases, r²SCAN+rVV10 had the right sign in 3, and was off by 0.45 eV (55%) on average. One reference was measured in supercritical CO₂, and one is our slope through two measured rates. No barrier of a metal precursor, or on a nitride, was checked. As a rough test of energies, one molecule's ligand exchanges in r²SCAN+rVV10 released this share of a whole cycle's measured heat, which includes the film's condensation: 72% for Al₂O₃. These checks, and any counts of repeated searches, are from calculations in our DFT code, another code. On our DFT code's structures for 81 cases, VASP's barriers and energies differed from that code's by a mean 0.016 eV in r²SCAN+rVV10 (1.4% of their mean size), by 0.009 eV or less in HSE06-D3(BJ) and RPBE (under 1%), and by 0.031 eV in rev-vdW-DF2 (3%). In the 38 quickest of 64 cases that were repeated whole, r²SCAN+rVV10's values differed by a median 0.013 eV (1%). But three of those searches ended with another path or site, and had values up to fourfold, or 1.5 eV, apart. RPBE has no dispersion term, so can put a state that dispersion binds, as it does a large adsorbed molecule, far too high. The methods' agreement is therefore also counted without it. A value “on a cluster” is a hybrid's on the slab, corrected to the named method on a cluster that is cut from it, and so isn't independent of that hybrid's."], "members": [{"member": "Ti(C₅Me₅)(OMe)₃", "note": "Its own record lists a doubt. Its step draws two distant sites together, and its energies may be far lower at a closer pair. Its first exchange was kept to paired silanols, and so may be at another site than that exchange's own record has. It lies at whichever site of one amorphous patch its own search chose, so a difference from another member can be that of their sites.", "r²SCAN+rVV10": 1.1, "HSE06-D3(BJ)": 1.2, "rev-vdW-DF2": 1.04, "RPBE": 1.29, "ωB97M-V on a cluster": 1.17}, {"member": "Ti(OMe)₄ monomer", "note": "Its first exchange was kept to paired silanols, and so may be at another site than that exchange's own record has. It lies at whichever site of one amorphous patch its own search chose, so a difference from another member can be that of their sites.", "r²SCAN+rVV10": 0.13, "CCSD(T) on a cluster": 0.35, "HSE06-D3(BJ)": 0.34, "rev-vdW-DF2": 0.23, "RPBE": 0.58, "ωB97M-V on a cluster": 0.39}], "agreement": {"margin": 0.03, "all methods but RPBE and ωB97M-V on a cluster and CCSD(T) on a cluster": {"on_each_member's_sign": {"agree": 2, "disagree": 0}, "on_each_pair's_order": {"agree": 1, "disagree": 0}}, "all methods": {"on_each_member's_sign": {"agree": 2, "disagree": 0}, "on_each_pair's_order": {"agree": 1, "disagree": 0}}, "HSE06-D3(BJ) against r²SCAN+rVV10": {"on_each_member's_sign": {"agree": 2, "disagree": 0}, "on_each_pair's_order": {"agree": 1, "disagree": 0}, "mean_difference": 0.155, "mean_absolute_difference_as_percent_of_the_mean_size": 25.2, "mean_absolute_difference_in_changes_between_members_as_percent_of_their_mean_size": 11.3}, "rev-vdW-DF2 against r²SCAN+rVV10": {"on_each_member's_sign": {"agree": 2, "disagree": 0}, "on_each_pair's_order": {"agree": 1, "disagree": 0}, "mean_difference": 0.02, "mean_absolute_difference_as_percent_of_the_mean_size": 13.0, "mean_absolute_difference_in_changes_between_members_as_percent_of_their_mean_size": 16.5}, "RPBE against r²SCAN+rVV10": {"on_each_member's_sign": {"agree": 2, "disagree": 0}, "on_each_pair's_order": {"agree": 1, "disagree": 0}, "mean_difference": 0.32, "mean_absolute_difference_as_percent_of_the_mean_size": 52.0, "mean_absolute_difference_in_changes_between_members_as_percent_of_their_mean_size": 26.8}, "ωB97M-V on a cluster against r²SCAN+rVV10": {"on_each_member's_sign": {"agree": 2, "disagree": 0}, "on_each_pair's_order": {"agree": 1, "disagree": 0}, "mean_difference": 0.165, "mean_absolute_difference_as_percent_of_the_mean_size": 26.8, "mean_absolute_difference_in_changes_between_members_as_percent_of_their_mean_size": 19.6}}}, {"quantity": "the largest rise on the whole way from the reactants to the products, any desorption included, in eV", "methods_and_checks": ["Plane-wave PAW DFT on slabs in VASP 6.6.1, with no zero-point terms. A learned potential proposed the structures, r²SCAN+rVV10 converged them, and any other method is a single point on those. This sort of step missed our check against measurements. Against 4 measured apparent activation energies, of silanes with silica's OH and of water with Al–CH₃, with zero-point terms added, r²SCAN+rVV10 was off by 0.27 eV on average (31% of their mean size), and too low in 2. On the same structures the error was 0.26 eV (30%) in HSE06-D3(BJ), 0.28 eV (33%) in rev-vdW-DF2, 0.48 eV (56%) in RPBE. Of 5 differences over 0.3 eV between those cases, r²SCAN+rVV10 had the right sign in 3, and was off by 0.45 eV (55%) on average. One reference was measured in supercritical CO₂, and one is our slope through two measured rates. No barrier of a metal precursor, or on a nitride, was checked. As a rough test of energies, one molecule's ligand exchanges in r²SCAN+rVV10 released this share of a whole cycle's measured heat, which includes the film's condensation: 72% for Al₂O₃. These checks, and any counts of repeated searches, are from calculations in our DFT code, another code. On our DFT code's structures for 81 cases, VASP's barriers and energies differed from that code's by a mean 0.016 eV in r²SCAN+rVV10 (1.4% of their mean size), by 0.009 eV or less in HSE06-D3(BJ) and RPBE (under 1%), and by 0.031 eV in rev-vdW-DF2 (3%). In the 38 quickest of 64 cases that were repeated whole, r²SCAN+rVV10's values differed by a median 0.013 eV (1%). But three of those searches ended with another path or site, and had values up to fourfold, or 1.5 eV, apart. RPBE has no dispersion term, so can put a state that dispersion binds, as it does a large adsorbed molecule, far too high. The methods' agreement is therefore also counted without it. A value “on a cluster” is a hybrid's on the slab, corrected to the named method on a cluster that is cut from it, and so isn't independent of that hybrid's."], "members": [{"member": "Ti(C₅Me₅)(OMe)₃", "note": "Its own record lists a doubt. Its step draws two distant sites together, and its energies may be far lower at a closer pair. Its first exchange was kept to paired silanols, and so may be at another site than that exchange's own record has. It lies at whichever site of one amorphous patch its own search chose, so a difference from another member can be that of their sites.", "r²SCAN+rVV10": 1.1, "HSE06-D3(BJ)": 1.2, "rev-vdW-DF2": 1.04, "RPBE": 1.29, "ωB97M-V on a cluster": 1.17}, {"member": "Ti(OMe)₄ monomer", "note": "Its first exchange was kept to paired silanols, and so may be at another site than that exchange's own record has. It lies at whichever site of one amorphous patch its own search chose, so a difference from another member can be that of their sites.", "r²SCAN+rVV10": 0.82, "CCSD(T) on a cluster": 0.82, "HSE06-D3(BJ)": 0.75, "rev-vdW-DF2": 0.73, "RPBE": 0.58, "ωB97M-V on a cluster": 0.75}], "agreement": {"margin": 0.03, "all methods but RPBE and ωB97M-V on a cluster and CCSD(T) on a cluster": {"on_each_member's_sign": {"agree": 2, "disagree": 0}, "on_each_pair's_order": {"agree": 1, "disagree": 0}}, "all methods": {"on_each_member's_sign": {"agree": 2, "disagree": 0}, "on_each_pair's_order": {"agree": 1, "disagree": 0}}, "HSE06-D3(BJ) against r²SCAN+rVV10": {"on_each_member's_sign": {"agree": 2, "disagree": 0}, "on_each_pair's_order": {"agree": 1, "disagree": 0}, "mean_difference": 0.015, "mean_absolute_difference_as_percent_of_the_mean_size": 8.9, "mean_absolute_difference_in_changes_between_members_as_percent_of_their_mean_size": 60.7}, "rev-vdW-DF2 against r²SCAN+rVV10": {"on_each_member's_sign": {"agree": 2, "disagree": 0}, "on_each_pair's_order": {"agree": 1, "disagree": 0}, "mean_difference": -0.075, "mean_absolute_difference_as_percent_of_the_mean_size": 7.8, "mean_absolute_difference_in_changes_between_members_as_percent_of_their_mean_size": 10.7}, "RPBE against r²SCAN+rVV10": {"on_each_member's_sign": {"agree": 2, "disagree": 0}, "on_each_pair's_order": {"agree": 1, "disagree": 0}, "mean_difference": -0.025, "mean_absolute_difference_as_percent_of_the_mean_size": 22.4, "mean_absolute_difference_in_changes_between_members_as_percent_of_their_mean_size": 153.6}, "ωB97M-V on a cluster against r²SCAN+rVV10": {"on_each_member's_sign": {"agree": 2, "disagree": 0}, "on_each_pair's_order": {"agree": 1, "disagree": 0}, "mean_difference": 0.0, "mean_absolute_difference_as_percent_of_the_mean_size": 7.3, "mean_absolute_difference_in_changes_between_members_as_percent_of_their_mean_size": 50.0}}}, {"quantity": "the reaction energy, in eV", "methods_and_checks": ["Plane-wave PAW DFT on slabs in VASP 6.6.1, with no zero-point terms. A learned potential proposed the structures, r²SCAN+rVV10 converged them, and any other method is a single point on those. This sort of step missed our check against measurements. Against 4 measured apparent activation energies, of silanes with silica's OH and of water with Al–CH₃, with zero-point terms added, r²SCAN+rVV10 was off by 0.27 eV on average (31% of their mean size), and too low in 2. On the same structures the error was 0.26 eV (30%) in HSE06-D3(BJ), 0.28 eV (33%) in rev-vdW-DF2, 0.48 eV (56%) in RPBE. Of 5 differences over 0.3 eV between those cases, r²SCAN+rVV10 had the right sign in 3, and was off by 0.45 eV (55%) on average. One reference was measured in supercritical CO₂, and one is our slope through two measured rates. No barrier of a metal precursor, or on a nitride, was checked. As a rough test of energies, one molecule's ligand exchanges in r²SCAN+rVV10 released this share of a whole cycle's measured heat, which includes the film's condensation: 72% for Al₂O₃. These checks, and any counts of repeated searches, are from calculations in our DFT code, another code. On our DFT code's structures for 81 cases, VASP's barriers and energies differed from that code's by a mean 0.016 eV in r²SCAN+rVV10 (1.4% of their mean size), by 0.009 eV or less in HSE06-D3(BJ) and RPBE (under 1%), and by 0.031 eV in rev-vdW-DF2 (3%). In the 38 quickest of 64 cases that were repeated whole, r²SCAN+rVV10's values differed by a median 0.013 eV (1%). But three of those searches ended with another path or site, and had values up to fourfold, or 1.5 eV, apart. RPBE has no dispersion term, so can put a state that dispersion binds, as it does a large adsorbed molecule, far too high. The methods' agreement is therefore also counted without it. A value “on a cluster” is a hybrid's on the slab, corrected to the named method on a cluster that is cut from it, and so isn't independent of that hybrid's."], "members": [{"member": "Ti(C₅Me₅)(OMe)₃", "note": "Its own record lists a doubt. Its step draws two distant sites together, and its energies may be far lower at a closer pair. Its first exchange was kept to paired silanols, and so may be at another site than that exchange's own record has. It lies at whichever site of one amorphous patch its own search chose, so a difference from another member can be that of their sites.", "r²SCAN+rVV10": 0.92, "HSE06-D3(BJ)": 0.96, "rev-vdW-DF2": 0.93, "RPBE": 0.38}, {"member": "Ti(OMe)₄ monomer", "note": "Its first exchange was kept to paired silanols, and so may be at another site than that exchange's own record has. It lies at whichever site of one amorphous patch its own search chose, so a difference from another member can be that of their sites.", "r²SCAN+rVV10": 0.68, "CCSD(T) on a cluster": 0.73, "HSE06-D3(BJ)": 0.75, "rev-vdW-DF2": 0.73, "RPBE": 0.44, "ωB97M-V on a cluster": 0.73}], "agreement": {"margin": 0.03, "all methods but RPBE and CCSD(T) on a cluster and ωB97M-V on a cluster": {"on_each_member's_sign": {"agree": 2, "disagree": 0}, "on_each_pair's_order": {"agree": 1, "disagree": 0}}, "all methods": {"on_each_member's_sign": {"agree": 2, "disagree": 0}, "on_each_pair's_order": {"agree": 0, "disagree": 1}}, "HSE06-D3(BJ) against r²SCAN+rVV10": {"on_each_member's_sign": {"agree": 2, "disagree": 0}, "on_each_pair's_order": {"agree": 1, "disagree": 0}, "mean_difference": 0.055, "mean_absolute_difference_as_percent_of_the_mean_size": 6.9, "mean_absolute_difference_in_changes_between_members_as_percent_of_their_mean_size": 12.5}, "rev-vdW-DF2 against r²SCAN+rVV10": {"on_each_member's_sign": {"agree": 2, "disagree": 0}, "on_each_pair's_order": {"agree": 1, "disagree": 0}, "mean_difference": 0.03, "mean_absolute_difference_as_percent_of_the_mean_size": 3.7, "mean_absolute_difference_in_changes_between_members_as_percent_of_their_mean_size": 16.7}, "RPBE against r²SCAN+rVV10": {"on_each_member's_sign": {"agree": 2, "disagree": 0}, "on_each_pair's_order": {"agree": 0, "disagree": 1}, "mean_difference": -0.39, "mean_absolute_difference_as_percent_of_the_mean_size": 48.8, "mean_absolute_difference_in_changes_between_members_as_percent_of_their_mean_size": 125.0}}}]}